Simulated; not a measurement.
{"formula": "TiVB4", "space_group": "P6/mmm", "property": "relaxed structure and formation energy", "method": {"name": "r²SCAN", "program": "dft", "known_error": "On alloys and other crystals with few anions or none in our tests, it missed measured formation enthalpies by 0.05 eV per atom and volumes by 1.5% on average. Its competing phases and elements may have used any of our builds. Put on one zero, their energies agreed within 0.13 meV per atom in nine of ten, but about one magnetic run in fifty ended in another state."}, "notes": ["A learned potential took the relaxation's first steps, and DFT finished it. No distortion of lower symmetry was looked for, except any that an order of spins or orbitals brings, so the crystal may be unstable against one.", "The hull is built from a list of measured and predicted phases of these elements, in the same method. Most of those were relaxed by a learned potential and then loosely by DFT, which in a few left the potential's cell as it was.", "In our tests the cohesive energies of 22 transition metals missed by 0.4 eV per atom on average, and a compound carries its elements' errors in proportion.", "The states at the Fermi level are averaged over about 0.1 eV.", "The formation energy is relative to ω-Ti (lower in r²SCAN than its usual form), bcc V and α-rhombohedral B.", "Our list of phases has no other structure of this formula, so none was compared.", "The relaxed crystal is itself among the listed phases, one from the Materials Project."], "values": {"formation_energy_eV_per_atom": -0.941, "energy_above_hull_meV_per_atom": 4, "cohesive_energy_eV_per_atom": 6.63, "band_gap_eV": 0.0, "states_at_fermi_level_per_eV_per_atom": 0.31, "unenhanced_sommerfeld_coefficient_mJ_per_K2_per_mol_of_atoms": 0.73, "density_g_per_cm3": 4.84, "volume_Å3_per_atom": 8.12, "magnetic_order": "none", "dimensions_of_bonding": 3, "is_polar": false, "nearest_neighbours_Å": {"B–B": 1.73, "V–B": 2.3, "Ti–B": 2.36}, "neighbours": {"Ti": "12 B at 2.36 Å, 6 Ti at 3.00 Å and 2 V at 3.12 Å", "V": "12 B at 2.30 Å, 6 V at 3.00 Å and 2 Ti at 3.12 Å", "B": "3 B at 1.73 Å, 3 V at 2.30 Å and 3 Ti at 2.36 Å"}, "lowest_mixture_of_other_formulas": [{"formula": "TiB2", "space_group": "P6/mmm", "share_of_atoms": 0.5, "formation_energy_eV_per_atom": -1.115, "structure_is_from": "the Materials Project"}, {"formula": "VB2", "space_group": "P6/mmm", "share_of_atoms": 0.5, "formation_energy_eV_per_atom": -0.774, "structure_is_from": "the Materials Project"}], "energy_above_that_mixture_meV_per_atom": 4}, "structure": {"cell": {"a": 3.004, "c": 6.238}, "sites": [["Ti", "1a", 0, 0, 0], ["V", "1b", 0, 0, 0.5], ["B", "4h", "1/3", "2/3", 0.2568]], "relaxed_in": "r²SCAN", "before_relaxation": {"source": "a calculated one from the Materials Project", "space_group": "P6/mmm", "cell": {"a": 3.007, "c": 6.25}, "sites": [["Ti", "1a", 0, 0, 0], ["V", "1b", 0, 0, 0.5], ["B", "4h", "1/3", "2/3", 0.2567]]}}, "notes_on_the_results": {"notes": ["No lower state came from starting with parallel or opposed spins."]}, "run_times": {"relaxation_and_ground_state": ["r²SCAN single point, 9 runs: from 3 s (6 atoms, 256 k-points, spin-polarised) to 13 s (12 atoms, 432 k-points, spin-polarised, light settings) on 4 vCPUs (Intel Xeon), summing to 61 s.", "r²SCAN relaxation (6 atoms, 882 k-points, 7 steps): 6 s on 4 vCPUs (Intel Xeon 6975P-C).", "r²SCAN single point with band energies (6 atoms, 1,183 k-points, bands at 330 k-points): 10 s on 4 vCPUs (Intel Xeon Platinum 8223CL).", "Together these used 5.1 vCPU-minutes."]}}